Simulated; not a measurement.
{"material": "amorphous Ge₀.₉Mg₀.₁O₁.₉ on GaN", "family": "amorphous insulators on GaN and silicon carbide", "design": {"channel": "GaN", "host": "Ge", "guest": "Mg", "share": 0.1, "nitrogen": 0}, "what": "one periodic stack of amorphous Ge₀.₉Mg₀.₁O₁.₉ and GaN(0001), with two interfaces", "formula": "Ga120Mg4Ge37H18N120O87", "method": "Quenched from the melt with the learned potential PET-MAD, and partly relaxed in r²SCAN with the channel's inner planes held. The barriers use this stack's line-up, HSE06 edges for the channel, and dielectric-dependent PBE0 edges for the vibrating glass. The channel is two mirrored halves, whose backs are capped with hydrogen and face each other across a gap.", "check_against_measurements": {"summary": "Barriers for holes were compared with 18 photoemission values from three groups, mostly of simple oxides on GaN. A change of insulator within one group's values was 0.63 eV off, against 1.03 eV for predicting no change, but among the metal oxides alone it was hardly better than predicting no change. Barriers for electrons failed the same check (1.6 eV off, no better than no change), and oxynitrides, the interface's own dipole and the other properties are unchecked.", "properties": {"barrier for holes": {"bar": "missed, with an error in a change of 0.63 eV, where 0.5 was allowed and predicting no change gives 1.03", "least_change_taken_as_resolved": "0.65 eV"}}, "failed": {"barrier for electrons": "an error in a change of 1.63 eV, against a bar of 0.50 and 1.60 for predicting no change"}}, "known_limit": "Against 12 measured cases on GaN and SiC, ten of this method's conduction edges were within about 0.8 eV, as often high as low. MgO's was about 3 eV too low, and that of an oxide of Al and Ti 1.5 eV too high. So a change in the barrier for electrons between insulators was no better than predicting none.", "caveats": ["By our own rule, a cell is partly crystallised if its cations' strongest Bragg peak is over half a perfect crystal's. Glassy ones have 0.15 to 0.4 of it, and some lie between.", "The hybrid's gaps of these glasses can miss those of real films by about 2 eV either way. Silica's is 9.9 eV against a measured 8.9 (Afanas'ev and Stesmans, 2000), and MgO's barriers on GaN are 2.3 eV for holes and 0.1 for electrons, against a measured 1.2 and 2.8 (Supardan and colleagues, 2019)."], "quench_ps": 13.8, "partly_crystallised": false, "strongest_bragg_peak_of_the_cations": 0.188, "barriers_ev": {"electrons": 0.997, "holes": 2.125}, "r2scan_gap_at_one_k_point_ev": 2.387, "largest_force_left_ev_angstrom": 0.109, "structure_from_learned_potential": {"lattice_angstrom": [[9.567, 5.524, 0.0], [-9.567, 5.524, 0.0], [0.0, 0.0, 48.848]], "sites_fractional": [["Ga", 0.0027, 0.499, 0.5752], ["Ga", 0.171, 0.8336, 0.5742], ["Ga", 0.008, 0.0014, 0.5748], ["Ga", 0.1719, 0.3332, 0.5731], ["Ga", 0.3382, 0.6666, 0.5754], ["Ga", 0.3423, 0.1708, 0.5731], ["Ga", 0.5035, 0.4974, 0.5727], ["Ga", 0.6685, 0.8314, 0.5742], ["Ga", 0.503, 0.0002, 0.5749], ["Ga", 0.6688, 0.336, 0.5749], ["Ga", 0.8374, 0.6691, 0.5749], ["Ga", 0.8327, 0.1611, 0.5742], ["N", 0.1706, 0.6647, 0.5622], ["N", 0.3379, 0.0011, 0.5614], ["N", 0.1714, 0.167, 0.5609], ["N", 0.3362, 0.4992, 0.5609], ["N", 0.5024, 0.8341, 0.5611], ["N", 0.5055, 0.3352, 0.5594], ["N", 0.6697, 0.6655, 0.5608], ["N", 0.8378, 0.998, 0.5621], ["N", 0.6708, 0.1683, 0.5619], ["N", 0.8384, 0.5019, 0.562], ["N", 0.0044, 0.8351, 0.5606], ["N", 0.0007, 0.3296, 0.5616], ["Ga", 0.1673, 0.6662, 0.5219], ["Ga", 0.334, 0.9999, 0.5214], ["Ga", 0.167, 0.1663, 0.5211], ["Ga", 0.3338, 0.5003, 0.5212], ["Ga", 0.5, 0.8333, 0.5215], ["Ga", 0.5009, 0.3338, 0.5205], ["Ga", 0.6675, 0.6667, 0.5212], ["Ga", 0.834, 0.9994, 0.5216], ["Ga", 0.667, 0.1671, 0.5217], ["Ga", 0.834, 0.5005, 0.5219], ["Ga", 0.0004, 0.8334, 0.5213], ["Ga", 0.9998, 0.333, 0.5215], ["N", 0.0, 0.5, 0.5081], ["N", 0.1667, 0.8333, 0.5081], ["N", 0.0, 0.0, 0.5081], ["N", 0.1667, 0.3333, 0.5081], ["N", 0.3333, 0.6667, 0.5081], ["N", 0.3333, 0.1667, 0.5081], ["N", 0.5, 0.5, 0.5081], ["N", 0.6667, 0.8333, 0.5081], ["N", 0.5, 0.0, 0.5081], ["N", 0.6667, 0.3333, 0.5081], ["N", 0.8333, 0.6667, 0.5081], ["N", 0.8333, 0.1667, 0.5081], ["Ga", 0.0, 0.5, 0.4681], ["Ga", 0.1667, 0.8333, 0.4681], ["Ga", 0.0, 0.0, 0.4681], ["Ga", 0.1667, 0.3333, 0.4681], ["Ga", 0.3333, 0.6667, 0.4681], ["Ga", 0.3333, 0.1667, 0.4681], ["Ga", 0.5, 0.5, 0.4681], ["Ga", 0.6667, 0.8333, 0.4681], ["Ga", 0.5, 0.0, 0.4681], ["Ga", 0.6667, 0.3333, 0.4681], ["Ga", 0.8333, 0.6667, 0.4681], ["Ga", 0.8333, 0.1667, 0.4681], ["N", 0.1667, 0.6667, 0.4549], ["N", 0.3333, 1.0, 0.4549], ["N", 0.1667, 0.1667, 0.4549], ["N", 0.3333, 0.5, 0.4549], ["N", 0.5, 0.8333, 0.4549], ["N", 0.5, 0.3333, 0.4549], ["N", 0.6667, 0.6667, 0.4549], ["N", 0.8333, 1.0, 0.4549], ["N", 0.6667, 0.1667, 0.4549], ["N", 0.8333, 0.5, 0.4549], ["N", 0.0, 0.8333, 0.4549], ["N", 1.0, 0.3333, 0.4549], ["Ga", 0.1667, 0.6667, 0.4149], ["Ga", 0.3333, 1.0, 0.4149], ["Ga", 0.1667, 0.1667, 0.4149], ["Ga", 0.3333, 0.5, 0.4149], ["Ga", 0.5, 0.8333, 0.4149], ["Ga", 0.5, 0.3333, 0.4149], ["Ga", 0.6667, 0.6667, 0.4149], ["Ga", 0.8333, 1.0, 0.4149], ["Ga", 0.6667, 0.1667, 0.4149], ["Ga", 0.8333, 0.5, 0.4149], ["Ga", 0.0, 0.8333, 0.4149], ["Ga", 1.0, 0.3333, 0.4149], ["N", 0.0, 0.5, 0.4018], ["N", 0.1667, 0.8333, 0.4018], ["N", 0.0, 0.0, 0.4018], ["N", 0.1667, 0.3333, 0.4018], ["N", 0.3333, 0.6667, 0.4018], ["N", 0.3333, 0.1667, 0.4018], ["N", 0.5, 0.5, 0.4018], ["N", 0.6667, 0.8333, 0.4018], ["N", 0.5, 0.0, 0.4018], ["N", 0.6667, 0.3333, 0.4018], ["N", 0.8333, 0.6667, 0.4018], ["N", 0.8333, 0.1667, 0.4018], ["Ga", 0.0, 0.5, 0.3617], ["Ga", 0.1667, 0.8333, 0.3617], ["Ga", 0.0, 0.0, 0.3617], ["Ga", 0.1667, 0.3333, 0.3617], ["Ga", 0.3333, 0.6667, 0.3617], ["Ga", 0.3333, 0.1667, 0.3617], ["Ga", 0.5, 0.5, 0.3617], ["Ga", 0.6667, 0.8333, 0.3617], ["Ga", 0.5, 0.0, 0.3617], ["Ga", 0.6667, 0.3333, 0.3617], ["Ga", 0.8333, 0.6667, 0.3617], ["Ga", 0.8333, 0.1667, 0.3617], ["N", 0.1667, 0.6667, 0.3486], ["N", 0.3333, 1.0, 0.3486], ["N", 0.1667, 0.1667, 0.3486], ["N", 0.3333, 0.5, 0.3486], ["N", 0.5, 0.8333, 0.3486], ["N", 0.5, 0.3333, 0.3486], ["N", 0.6667, 0.6667, 0.3486], ["N", 0.8333, 1.0, 0.3486], ["N", 0.6667, 0.1667, 0.3486], ["N", 0.8333, 0.5, 0.3486], ["N", 0.0, 0.8333, 0.3486], ["N", 1.0, 0.3333, 0.3486], ["H", 0.3333, 1.0, 0.3277], ["H", 0.1667, 0.1667, 0.3277], ["H", 0.3333, 0.5, 0.3277], ["H", 0.5, 0.8333, 0.3277], ["H", 0.6667, 0.6667, 0.3277], ["H", 0.6667, 0.1667, 0.3277], ["H", 0.8333, 0.5, 0.3277], ["H", 0.0, 0.8333, 0.3277], ["H", 1.0, 0.3333, 0.3277], ["Ga", 0.9952, 0.4982, 0.0038], ["Ga", 0.1662, 0.8328, 0.0002], ["Ga", 0.0035, 0.0061, 0.9977], ["Ga", 0.161, 0.3371, 0.9985], ["Ga", 0.3264, 0.6648, 0.0013], ["Ga", 0.3297, 0.1681, 0.0], ["Ga", 0.5002, 0.5022, 0.9982], ["Ga", 0.6551, 0.8319, 0.9966], ["Ga", 0.516, 0.0084, 0.0003], ["Ga", 0.6663, 0.3386, 0.0024], ["Ga", 0.8349, 0.6731, 0.0006], ["Ga", 0.8115, 0.1529, 0.0001], ["N", 0.1613, 0.6652, 0.015], ["N", 0.3394, 0.0036, 0.0114], ["N", 0.1656, 0.1722, 0.0127], ["N", 0.3329, 0.4999, 0.0124], ["N", 0.4937, 0.8315, 0.0132], ["N", 0.4966, 0.3358, 0.0126], ["N", 0.6642, 0.6697, 0.0118], ["N", 0.8302, 0.9937, 0.0112], ["N", 0.665, 0.1778, 0.0164], ["N", 0.8315, 0.5052, 0.0146], ["N", 0.0022, 0.8404, 0.0126], ["N", 0.988, 0.3241, 0.0126], ["Ga", 0.1666, 0.6672, 0.0541], ["Ga", 0.3351, 0.0008, 0.0523], ["Ga", 0.166, 0.1672, 0.0526], ["Ga", 0.3336, 0.4995, 0.0526], ["Ga", 0.4999, 0.8332, 0.0529], ["Ga", 0.4994, 0.3339, 0.0529], ["Ga", 0.666, 0.6674, 0.0522], ["Ga", 0.8331, 0.9982, 0.0519], ["Ga", 0.6669, 0.168, 0.0547], ["Ga", 0.8329, 0.5008, 0.054], ["Ga", 0.0004, 0.8348, 0.0526], ["Ga", 0.9983, 0.3309, 0.0529], ["N", 0.0, 0.5, 0.0663], ["N", 0.1667, 0.8333, 0.0663], ["N", 0.0, 0.0, 0.0663], ["N", 0.1667, 0.3333, 0.0663], ["N", 0.3333, 0.6667, 0.0663], ["N", 0.3333, 0.1667, 0.0663], ["N", 0.5, 0.5, 0.0663], ["N", 0.6667, 0.8333, 0.0663], ["N", 0.5, 0.0, 0.0663], ["N", 0.6667, 0.3333, 0.0663], ["N", 0.8333, 0.6667, 0.0663], ["N", 0.8333, 0.1667, 0.0663], ["Ga", 0.0, 0.5, 0.1063], ["Ga", 0.1667, 0.8333, 0.1063], ["Ga", 0.0, 0.0, 0.1063], ["Ga", 0.1667, 0.3333, 0.1063], ["Ga", 0.3333, 0.6667, 0.1063], ["Ga", 0.3333, 0.1667, 0.1063], ["Ga", 0.5, 0.5, 0.1063], ["Ga", 0.6667, 0.8333, 0.1063], ["Ga", 0.5, 0.0, 0.1063], ["Ga", 0.6667, 0.3333, 0.1063], ["Ga", 0.8333, 0.6667, 0.1063], ["Ga", 0.8333, 0.1667, 0.1063], ["N", 0.1667, 0.6667, 0.1194], ["N", 0.3333, 1.0, 0.1194], ["N", 0.1667, 0.1667, 0.1194], ["N", 0.3333, 0.5, 0.1194], ["N", 0.5, 0.8333, 0.1194], ["N", 0.5, 0.3333, 0.1194], ["N", 0.6667, 0.6667, 0.1194], ["N", 0.8333, 1.0, 0.1194], ["N", 0.6667, 0.1667, 0.1194], ["N", 0.8333, 0.5, 0.1194], ["N", 0.0, 0.8333, 0.1194], ["N", 1.0, 0.3333, 0.1194], ["Ga", 0.1667, 0.6667, 0.1595], ["Ga", 0.3333, 1.0, 0.1595], ["Ga", 0.1667, 0.1667, 0.1595], ["Ga", 0.3333, 0.5, 0.1595], ["Ga", 0.5, 0.8333, 0.1595], ["Ga", 0.5, 0.3333, 0.1595], ["Ga", 0.6667, 0.6667, 0.1595], ["Ga", 0.8333, 1.0, 0.1595], ["Ga", 0.6667, 0.1667, 0.1595], ["Ga", 0.8333, 0.5, 0.1595], ["Ga", 0.0, 0.8333, 0.1595], ["Ga", 1.0, 0.3333, 0.1595], ["N", 0.0, 0.5, 0.1726], ["N", 0.1667, 0.8333, 0.1726], ["N", 0.0, 0.0, 0.1726], ["N", 0.1667, 0.3333, 0.1726], ["N", 0.3333, 0.6667, 0.1726], ["N", 0.3333, 0.1667, 0.1726], ["N", 0.5, 0.5, 0.1726], ["N", 0.6667, 0.8333, 0.1726], ["N", 0.5, 0.0, 0.1726], ["N", 0.6667, 0.3333, 0.1726], ["N", 0.8333, 0.6667, 0.1726], ["N", 0.8333, 0.1667, 0.1726], ["Ga", 0.0, 0.5, 0.2127], ["Ga", 0.1667, 0.8333, 0.2127], ["Ga", 0.0, 0.0, 0.2127], ["Ga", 0.1667, 0.3333, 0.2127], ["Ga", 0.3333, 0.6667, 0.2127], ["Ga", 0.3333, 0.1667, 0.2127], ["Ga", 0.5, 0.5, 0.2127], ["Ga", 0.6667, 0.8333, 0.2127], ["Ga", 0.5, 0.0, 0.2127], ["Ga", 0.6667, 0.3333, 0.2127], ["Ga", 0.8333, 0.6667, 0.2127], ["Ga", 0.8333, 0.1667, 0.2127], ["N", 0.1667, 0.6667, 0.2258], ["N", 0.3333, 1.0, 0.2258], ["N", 0.1667, 0.1667, 0.2258], ["N", 0.3333, 0.5, 0.2258], ["N", 0.5, 0.8333, 0.2258], ["N", 0.5, 0.3333, 0.2258], ["N", 0.6667, 0.6667, 0.2258], ["N", 0.8333, 1.0, 0.2258], ["N", 0.6667, 0.1667, 0.2258], ["N", 0.8333, 0.5, 0.2258], ["N", 0.0, 0.8333, 0.2258], ["N", 1.0, 0.3333, 0.2258], ["H", 0.3333, 1.0, 0.2467], ["H", 0.1667, 0.1667, 0.2467], ["H", 0.3333, 0.5, 0.2467], ["H", 0.5, 0.8333, 0.2467], ["H", 0.6667, 0.6667, 0.2467], ["H", 0.6667, 0.1667, 0.2467], ["H", 0.8333, 0.5, 0.2467], ["H", 0.0, 0.8333, 0.2467], ["H", 1.0, 0.3333, 0.2467], ["Ge", 0.2919, 0.4094, 0.8966], ["Ge", 0.4863, 0.677, 0.7872], ["O", 0.5338, 0.8412, 0.7735], ["O", 0.2409, 0.8026, 0.7884], ["O", 0.678, 0.352, 0.9637], ["O", 0.8789, 0.4108, 0.7087], ["O", 0.6691, 0.6866, 0.9125], ["O", 0.7234, 0.4931, 0.7433], ["O", 0.4195, 0.9122, 0.9349], ["O", 0.6449, 0.5785, 0.8442], ["Ge", 0.3099, 0.0633, 0.8928], ["Ge", 0.2613, 0.7768, 0.944], ["O", 0.7502, 0.9782, 0.9161], ["Ge", 0.5373, 0.6292, 0.9373], ["O", 0.9318, 0.9121, 0.8861], ["O", 0.7566, 0.0098, 0.7374], ["Ge", 0.8317, 0.506, 0.9516], ["O", 0.2761, 0.6455, 0.9649], ["O", 0.469, 0.4835, 0.7006], ["O", 0.3284, 0.1917, 0.9619], ["O", 0.4769, 0.9265, 0.7189], ["Ge", 0.1853, 0.3666, 0.7654], ["O", 0.7363, 0.23, 0.8921], ["O", 0.9735, 0.4945, 0.8711], ["O", 0.8724, 0.9722, 0.6632], ["O", 0.5088, 0.5037, 0.6117], ["O", 0.815, 0.5928, 0.7972], ["Ge", 0.391, 0.5746, 0.7141], ["O", 0.3034, 0.3023, 0.7656], ["O", 0.1604, 0.8246, 0.9635], ["O", 0.1513, 0.3664, 0.9619], ["Ge", 0.8354, 0.164, 0.7576], ["O", 0.8582, 0.7048, 0.6117], ["O", 0.1893, 0.8076, 0.7058], ["O", 0.6655, 0.8368, 0.8657], ["O", 0.5449, 0.7182, 0.7264], ["O", 0.7693, 0.815, 0.812], ["Ge", 0.0763, 0.4517, 0.8507], ["O", 0.5327, 0.6658, 0.6591], ["O", 0.5781, 0.7686, 0.9602], ["O", 0.3029, 0.5703, 0.7806], ["Ge", 0.1797, 0.957, 0.7149], ["O", 0.2379, 0.4593, 0.7323], ["O", 0.0172, 0.867, 0.782], ["O", 0.6535, 0.3505, 0.6113], ["O", 0.8603, 0.1608, 0.614], ["Ge", 0.0317, 0.9658, 0.8562], ["O", 0.7283, 0.2372, 0.7526], ["O", 0.1632, 0.8348, 0.6114], ["Ge", 0.5807, 0.8817, 0.7389], ["O", 0.1561, 0.3172, 0.6119], ["O", 0.4352, 0.0322, 0.8759], ["O", 0.3585, 0.6502, 0.6123], ["Ge", 0.5132, 0.6644, 0.6238], ["O", 0.9963, 0.8118, 0.8383], ["O", 0.8357, 0.6536, 0.9633], ["O", 0.5556, 0.3311, 0.7872], ["O", 0.3635, 0.2143, 0.6095], ["Ge", 0.3462, 0.8197, 0.6952], ["Ge", 0.3761, 0.2604, 0.7938], ["Ge", 0.9746, 0.1875, 0.8153], ["O", 0.5669, 0.5874, 0.7749], ["O", 0.1447, 0.5819, 0.8257], ["Ge", 0.1187, 0.4859, 0.9442], ["O", 0.6578, 0.8145, 0.6114], ["O", 0.2043, 0.4402, 0.8703], ["O", 0.0282, 0.0427, 0.9602], ["Ge", 0.7277, 0.3529, 0.7266], ["O", 0.8366, 0.1139, 0.7918], ["O", 0.5069, 0.1773, 0.6538], ["Ge", 0.7582, 0.8578, 0.8966], ["O", 0.5247, 0.0049, 0.6116], ["O", 0.9476, 0.2833, 0.8404], ["O", 0.0025, 0.4701, 0.6128], ["O", 0.4359, 0.4146, 0.8811], ["O", 0.3697, 0.5509, 0.9203], ["O", 0.0124, 0.2693, 0.7468], ["O", 0.3778, 0.3456, 0.8246], ["Ge", 0.444, 0.2323, 0.6827], ["Ge", 0.8988, 0.7682, 0.8077], ["O", 0.7621, 0.7043, 0.6913], ["O", 0.6304, 0.456, 0.6589], ["Ge", 0.0174, 0.8367, 0.6238], ["Ge", 0.1979, 0.9317, 0.7805], ["Ge", 0.6428, 0.7333, 0.8379], ["O", 0.1976, 0.9962, 0.9204], ["O", 0.2948, 0.0808, 0.8009], ["Ge", 0.89, 0.3926, 0.8994], ["O", 0.2461, 0.0024, 0.7477], ["O", 0.3028, 0.6433, 0.695], ["Ge", 0.1708, 0.6204, 0.7907], ["O", 0.9988, 0.3577, 0.9196], ["O", 0.0449, 0.0072, 0.613], ["Mg", 0.6064, 0.9472, 0.94], ["O", 0.0554, 0.5213, 0.7661], ["O", 0.281, 0.0958, 0.6931], ["O", 0.5924, 0.3127, 0.854], ["O", 0.9738, 0.4874, 0.9652], ["Ge", 0.0147, 0.3319, 0.6245], ["O", 0.6755, 0.0601, 0.6623], ["O", 0.0245, 0.8394, 0.6595], ["O", 0.3707, 0.2984, 0.6572], ["Ge", 0.8349, 0.0945, 0.6505], ["Ge", 0.1762, 0.1206, 0.9403], ["Mg", 0.2043, 0.1845, 0.6311], ["Ge", 0.5205, 0.0294, 0.6457], ["Ge", 0.9101, 0.8576, 0.6815], ["O", 0.2095, 0.0657, 0.8651], ["Ge", 0.577, 0.2048, 0.8813], ["O", 0.21, 0.2467, 0.9141], ["O", 0.4682, 0.2207, 0.9077], ["O", 0.1525, 0.6328, 0.9225], ["Ge", 0.6673, 0.5028, 0.7759], ["Mg", 0.5058, 0.3161, 0.9436], ["O", 0.5619, 0.2673, 0.7094], ["Ge", 0.507, 0.4096, 0.8498], ["O", 0.3861, 0.8851, 0.6623], ["O", 0.1248, 0.3188, 0.7994], ["O", 0.0048, 0.0654, 0.8316], ["O", 0.4852, 0.6946, 0.8225], ["Ge", 0.516, 0.3469, 0.6298], ["O", 0.984, 0.2615, 0.658], ["O", 0.6643, 0.0431, 0.9746], ["O", 0.0083, 0.926, 0.7114], ["Ge", 0.606, 0.5783, 0.6764], ["O", 0.5175, 0.4912, 0.959], ["O", 0.8189, 0.4845, 0.9165], ["Mg", 0.0465, 0.4598, 0.7282]]}, "structure_after_r2scan": {"lattice_angstrom": [[9.567, 5.524, 0.0], [-9.567, 5.524, 0.0], [0.0, 0.0, 48.848]], "sites_fractional": [["Ga", 0.0025, 0.4986, 0.575], ["Ga", 0.1707, 0.8322, 0.5742], ["Ga", 0.0083, 0.9997, 0.5749], ["Ga", 0.1713, 0.332, 0.5739], ["Ga", 0.3372, 0.6659, 0.575], ["Ga", 0.3424, 0.1707, 0.5733], ["Ga", 0.5026, 0.4968, 0.5723], ["Ga", 0.6681, 0.8302, 0.5744], ["Ga", 0.5026, 0.9984, 0.5749], ["Ga", 0.6684, 0.335, 0.5751], ["Ga", 0.8364, 0.6679, 0.5744], ["Ga", 0.8327, 0.1599, 0.5741], ["N", 0.17, 0.664, 0.5619], ["N", 0.3376, 0.0006, 0.5617], ["N", 0.1712, 0.1666, 0.5612], ["N", 0.3348, 0.4977, 0.5609], ["N", 0.5025, 0.8331, 0.561], ["N", 0.5056, 0.3349, 0.5595], ["N", 0.6689, 0.6648, 0.5607], ["N", 0.8379, 0.9968, 0.5623], ["N", 0.6704, 0.1671, 0.5622], ["N", 0.8377, 0.5005, 0.5619], ["N", 0.0045, 0.8342, 0.5605], ["N", 0.0008, 0.3288, 0.5619], ["Ga", 0.1672, 0.6663, 0.5217], ["Ga", 0.3339, 1.0, 0.5215], ["Ga", 0.1671, 0.1665, 0.5213], ["Ga", 0.3334, 0.4999, 0.5211], ["Ga", 0.5001, 0.8333, 0.5215], ["Ga", 0.5009, 0.3337, 0.5205], ["Ga", 0.6674, 0.6666, 0.5211], ["Ga", 0.8341, 0.9992, 0.5216], ["Ga", 0.6669, 0.167, 0.5218], ["Ga", 0.8338, 0.5003, 0.5218], ["Ga", 0.0005, 0.8335, 0.5212], ["Ga", 0.0001, 0.3329, 0.5215], ["N", 0.0, 0.5, 0.5081], ["N", 0.1667, 0.8333, 0.5081], ["N", 0.0, 0.0, 0.5081], ["N", 0.1667, 0.3333, 0.5081], ["N", 0.3333, 0.6667, 0.5081], ["N", 0.3333, 0.1667, 0.5081], ["N", 0.5, 0.5, 0.5081], ["N", 0.6667, 0.8333, 0.5081], ["N", 0.5, 0.0, 0.5081], ["N", 0.6667, 0.3333, 0.5081], ["N", 0.8333, 0.6667, 0.5081], ["N", 0.8333, 0.1667, 0.5081], ["Ga", 0.0, 0.5, 0.4681], ["Ga", 0.1667, 0.8333, 0.4681], ["Ga", 0.0, 0.0, 0.4681], ["Ga", 0.1667, 0.3333, 0.4681], ["Ga", 0.3333, 0.6667, 0.4681], ["Ga", 0.3333, 0.1667, 0.4681], ["Ga", 0.5, 0.5, 0.4681], ["Ga", 0.6667, 0.8333, 0.4681], ["Ga", 0.5, 0.0, 0.4681], ["Ga", 0.6667, 0.3333, 0.4681], ["Ga", 0.8333, 0.6667, 0.4681], ["Ga", 0.8333, 0.1667, 0.4681], ["N", 0.1667, 0.6667, 0.4549], ["N", 0.3333, 1.0, 0.4549], ["N", 0.1667, 0.1667, 0.4549], ["N", 0.3333, 0.5, 0.4549], ["N", 0.5, 0.8333, 0.4549], ["N", 0.5, 0.3333, 0.4549], ["N", 0.6667, 0.6667, 0.4549], ["N", 0.8333, 1.0, 0.4549], ["N", 0.6667, 0.1667, 0.4549], ["N", 0.8333, 0.5, 0.4549], ["N", 0.0, 0.8333, 0.4549], ["N", 1.0, 0.3333, 0.4549], ["Ga", 0.1667, 0.6667, 0.4149], ["Ga", 0.3333, 1.0, 0.4149], ["Ga", 0.1667, 0.1667, 0.4149], ["Ga", 0.3333, 0.5, 0.4149], ["Ga", 0.5, 0.8333, 0.4149], ["Ga", 0.5, 0.3333, 0.4149], ["Ga", 0.6667, 0.6667, 0.4149], ["Ga", 0.8333, 1.0, 0.4149], ["Ga", 0.6667, 0.1667, 0.4149], ["Ga", 0.8333, 0.5, 0.4149], ["Ga", 0.0, 0.8333, 0.4149], ["Ga", 1.0, 0.3333, 0.4149], ["N", 0.0, 0.5, 0.4018], ["N", 0.1667, 0.8333, 0.4018], ["N", 0.0, 0.0, 0.4018], ["N", 0.1667, 0.3333, 0.4018], ["N", 0.3333, 0.6667, 0.4018], ["N", 0.3333, 0.1667, 0.4018], ["N", 0.5, 0.5, 0.4018], ["N", 0.6667, 0.8333, 0.4018], ["N", 0.5, 0.0, 0.4018], ["N", 0.6667, 0.3333, 0.4018], ["N", 0.8333, 0.6667, 0.4018], ["N", 0.8333, 0.1667, 0.4018], ["Ga", 0.0, 0.5, 0.3617], ["Ga", 0.1667, 0.8333, 0.3617], ["Ga", 0.0, 0.0, 0.3617], ["Ga", 0.1667, 0.3333, 0.3617], ["Ga", 0.3333, 0.6667, 0.3617], ["Ga", 0.3333, 0.1667, 0.3617], ["Ga", 0.5, 0.5, 0.3617], ["Ga", 0.6667, 0.8333, 0.3617], ["Ga", 0.5, 0.0, 0.3617], ["Ga", 0.6667, 0.3333, 0.3617], ["Ga", 0.8333, 0.6667, 0.3617], ["Ga", 0.8333, 0.1667, 0.3617], ["N", 0.1667, 0.6667, 0.3486], ["N", 0.3333, 1.0, 0.3486], ["N", 0.1667, 0.1667, 0.3486], ["N", 0.3333, 0.5, 0.3486], ["N", 0.5, 0.8333, 0.3486], ["N", 0.5, 0.3333, 0.3486], ["N", 0.6667, 0.6667, 0.3486], ["N", 0.8333, 1.0, 0.3486], ["N", 0.6667, 0.1667, 0.3486], ["N", 0.8333, 0.5, 0.3486], ["N", 0.0, 0.8333, 0.3486], ["N", 1.0, 0.3333, 0.3486], ["H", 0.3333, 1.0, 0.3277], ["H", 0.1667, 0.1667, 0.3277], ["H", 0.3333, 0.5, 0.3277], ["H", 0.5, 0.8333, 0.3277], ["H", 0.6667, 0.6667, 0.3277], ["H", 0.6667, 0.1667, 0.3277], ["H", 0.8333, 0.5, 0.3277], ["H", 0.0, 0.8333, 0.3277], ["H", 1.0, 0.3333, 0.3277], ["Ga", 0.9942, 0.498, 0.0039], ["Ga", 0.1656, 0.8324, 0.0003], ["Ga", 0.0016, 0.0056, 0.9979], ["Ga", 0.16, 0.3365, 0.9986], ["Ga", 0.3255, 0.6643, 0.0013], ["Ga", 0.3281, 0.1673, 0.0], ["Ga", 0.4988, 0.5011, 0.9985], ["Ga", 0.6537, 0.8297, 0.9968], ["Ga", 0.5155, 0.0084, 0.0002], ["Ga", 0.6651, 0.3376, 0.0025], ["Ga", 0.8342, 0.6727, 0.0006], ["Ga", 0.8105, 0.1529, 0.9997], ["N", 0.1606, 0.6647, 0.015], ["N", 0.3388, 0.0034, 0.0113], ["N", 0.1644, 0.1716, 0.0127], ["N", 0.332, 0.4995, 0.0124], ["N", 0.4932, 0.8314, 0.0131], ["N", 0.4954, 0.3349, 0.0126], ["N", 0.6633, 0.6686, 0.0119], ["N", 0.8282, 0.9933, 0.0111], ["N", 0.6647, 0.1772, 0.0164], ["N", 0.8305, 0.5046, 0.0146], ["N", 0.0015, 0.8401, 0.0126], ["N", 0.9873, 0.3241, 0.0126], ["Ga", 0.1664, 0.6671, 0.0541], ["Ga", 0.335, 0.0008, 0.0523], ["Ga", 0.1659, 0.1673, 0.0526], ["Ga", 0.3334, 0.4995, 0.0526], ["Ga", 0.4996, 0.8331, 0.053], ["Ga", 0.4991, 0.3337, 0.0529], ["Ga", 0.6659, 0.6673, 0.0523], ["Ga", 0.8327, 0.9983, 0.052], ["Ga", 0.6668, 0.168, 0.0548], ["Ga", 0.8327, 0.5007, 0.054], ["Ga", 0.0003, 0.8347, 0.0527], ["Ga", 0.9981, 0.3307, 0.0528], ["N", 0.0, 0.5, 0.0663], ["N", 0.1667, 0.8333, 0.0663], ["N", 0.0, 0.0, 0.0663], ["N", 0.1667, 0.3333, 0.0663], ["N", 0.3333, 0.6667, 0.0663], ["N", 0.3333, 0.1667, 0.0663], ["N", 0.5, 0.5, 0.0663], ["N", 0.6667, 0.8333, 0.0663], ["N", 0.5, 0.0, 0.0663], ["N", 0.6667, 0.3333, 0.0663], ["N", 0.8333, 0.6667, 0.0663], ["N", 0.8333, 0.1667, 0.0663], ["Ga", 0.0, 0.5, 0.1063], ["Ga", 0.1667, 0.8333, 0.1063], ["Ga", 0.0, 0.0, 0.1063], ["Ga", 0.1667, 0.3333, 0.1063], ["Ga", 0.3333, 0.6667, 0.1063], ["Ga", 0.3333, 0.1667, 0.1063], ["Ga", 0.5, 0.5, 0.1063], ["Ga", 0.6667, 0.8333, 0.1063], ["Ga", 0.5, 0.0, 0.1063], ["Ga", 0.6667, 0.3333, 0.1063], ["Ga", 0.8333, 0.6667, 0.1063], ["Ga", 0.8333, 0.1667, 0.1063], ["N", 0.1667, 0.6667, 0.1194], ["N", 0.3333, 1.0, 0.1194], ["N", 0.1667, 0.1667, 0.1194], ["N", 0.3333, 0.5, 0.1194], ["N", 0.5, 0.8333, 0.1194], ["N", 0.5, 0.3333, 0.1194], ["N", 0.6667, 0.6667, 0.1194], ["N", 0.8333, 1.0, 0.1194], ["N", 0.6667, 0.1667, 0.1194], ["N", 0.8333, 0.5, 0.1194], ["N", 0.0, 0.8333, 0.1194], ["N", 1.0, 0.3333, 0.1194], ["Ga", 0.1667, 0.6667, 0.1595], ["Ga", 0.3333, 1.0, 0.1595], ["Ga", 0.1667, 0.1667, 0.1595], ["Ga", 0.3333, 0.5, 0.1595], ["Ga", 0.5, 0.8333, 0.1595], ["Ga", 0.5, 0.3333, 0.1595], ["Ga", 0.6667, 0.6667, 0.1595], ["Ga", 0.8333, 1.0, 0.1595], ["Ga", 0.6667, 0.1667, 0.1595], ["Ga", 0.8333, 0.5, 0.1595], ["Ga", 0.0, 0.8333, 0.1595], ["Ga", 1.0, 0.3333, 0.1595], ["N", 0.0, 0.5, 0.1726], ["N", 0.1667, 0.8333, 0.1726], ["N", 0.0, 0.0, 0.1726], ["N", 0.1667, 0.3333, 0.1726], ["N", 0.3333, 0.6667, 0.1726], ["N", 0.3333, 0.1667, 0.1726], ["N", 0.5, 0.5, 0.1726], ["N", 0.6667, 0.8333, 0.1726], ["N", 0.5, 0.0, 0.1726], ["N", 0.6667, 0.3333, 0.1726], ["N", 0.8333, 0.6667, 0.1726], ["N", 0.8333, 0.1667, 0.1726], ["Ga", 0.0, 0.5, 0.2127], ["Ga", 0.1667, 0.8333, 0.2127], ["Ga", 0.0, 0.0, 0.2127], ["Ga", 0.1667, 0.3333, 0.2127], ["Ga", 0.3333, 0.6667, 0.2127], ["Ga", 0.3333, 0.1667, 0.2127], ["Ga", 0.5, 0.5, 0.2127], ["Ga", 0.6667, 0.8333, 0.2127], ["Ga", 0.5, 0.0, 0.2127], ["Ga", 0.6667, 0.3333, 0.2127], ["Ga", 0.8333, 0.6667, 0.2127], ["Ga", 0.8333, 0.1667, 0.2127], ["N", 0.1667, 0.6667, 0.2258], ["N", 0.3333, 1.0, 0.2258], ["N", 0.1667, 0.1667, 0.2258], ["N", 0.3333, 0.5, 0.2258], ["N", 0.5, 0.8333, 0.2258], ["N", 0.5, 0.3333, 0.2258], ["N", 0.6667, 0.6667, 0.2258], ["N", 0.8333, 1.0, 0.2258], ["N", 0.6667, 0.1667, 0.2258], ["N", 0.8333, 0.5, 0.2258], ["N", 0.0, 0.8333, 0.2258], ["N", 1.0, 0.3333, 0.2258], ["H", 0.3333, 1.0, 0.2467], ["H", 0.1667, 0.1667, 0.2467], ["H", 0.3333, 0.5, 0.2467], ["H", 0.5, 0.8333, 0.2467], ["H", 0.6667, 0.6667, 0.2467], ["H", 0.6667, 0.1667, 0.2467], ["H", 0.8333, 0.5, 0.2467], ["H", 0.0, 0.8333, 0.2467], ["H", 1.0, 0.3333, 0.2467], ["Ge", 0.2884, 0.4055, 0.8967], ["Ge", 0.4736, 0.6633, 0.7871], ["O", 0.5187, 0.8281, 0.7739], ["O", 0.2237, 0.7847, 0.7884], ["O", 0.6746, 0.3506, 0.9637], ["O", 0.8656, 0.3913, 0.7093], ["O", 0.6642, 0.679, 0.9129], ["O", 0.7108, 0.4785, 0.7435], ["O", 0.4152, 0.907, 0.9345], ["O", 0.6365, 0.5641, 0.8424], ["Ge", 0.3018, 0.0556, 0.8931], ["Ge", 0.2578, 0.7717, 0.944], ["O", 0.7415, 0.9704, 0.9147], ["Ge", 0.533, 0.6262, 0.9377], ["O", 0.9236, 0.8989, 0.8859], ["O", 0.7435, 0.9943, 0.7384], ["Ge", 0.8283, 0.5045, 0.9516], ["O", 0.2733, 0.6414, 0.9649], ["O", 0.4632, 0.4752, 0.7002], ["O", 0.3249, 0.1889, 0.9618], ["O", 0.4649, 0.9099, 0.7183], ["Ge", 0.173, 0.3499, 0.7658], ["O", 0.7281, 0.2234, 0.8935], ["O", 0.964, 0.4845, 0.871], ["O", 0.9052, 0.9948, 0.664], ["O", 0.5051, 0.5031, 0.6115], ["O", 0.8094, 0.586, 0.7959], ["Ge", 0.3795, 0.5576, 0.7146], ["O", 0.2886, 0.2826, 0.7666], ["O", 0.1583, 0.8206, 0.9636], ["O", 0.147, 0.3618, 0.9618], ["Ge", 0.8227, 0.1488, 0.7586], ["O", 0.8545, 0.7017, 0.6111], ["O", 0.1785, 0.7885, 0.7054], ["O", 0.6571, 0.8218, 0.8654], ["O", 0.5291, 0.7014, 0.7281], ["O", 0.759, 0.804, 0.8113], ["Ge", 0.0672, 0.4399, 0.8511], ["O", 0.5192, 0.6588, 0.6591], ["O", 0.5758, 0.7672, 0.9603], ["O", 0.2903, 0.5554, 0.7807], ["Ge", 0.1723, 0.9392, 0.7144], ["O", 0.2268, 0.4388, 0.7325], ["O", 0.0098, 0.8623, 0.7816], ["O", 0.6507, 0.3464, 0.6116], ["O", 0.8594, 0.1584, 0.6142], ["Ge", 0.0232, 0.9523, 0.8561], ["O", 0.7157, 0.2221, 0.7536], ["O", 0.1586, 0.8244, 0.6115], ["Ge", 0.567, 0.8673, 0.7394], ["O", 0.1515, 0.3129, 0.613], ["O", 0.4278, 0.0233, 0.8769], ["O", 0.3543, 0.649, 0.6119], ["Ge", 0.5081, 0.6633, 0.6238], ["O", 0.9861, 0.799, 0.8377], ["O", 0.833, 0.6524, 0.9633], ["O", 0.5474, 0.3217, 0.7883], ["O", 0.3631, 0.2176, 0.6097], ["Ge", 0.3346, 0.7994, 0.6947], ["Ge", 0.3669, 0.2456, 0.7944], ["Ge", 0.9643, 0.1745, 0.8161], ["O", 0.5528, 0.5719, 0.775], ["O", 0.1304, 0.5663, 0.8255], ["Ge", 0.113, 0.4806, 0.9443], ["O", 0.6556, 0.812, 0.6117], ["O", 0.1987, 0.4361, 0.8709], ["O", 0.0243, 0.0399, 0.9604], ["Ge", 0.7161, 0.3377, 0.7273], ["O", 0.8243, 0.1028, 0.793], ["O", 0.5153, 0.1601, 0.6559], ["Ge", 0.751, 0.8478, 0.8963], ["O", 0.518, 0.9958, 0.6117], ["O", 0.9413, 0.2681, 0.8423], ["O", 0.0012, 0.4704, 0.6126], ["O", 0.4327, 0.4125, 0.881], ["O", 0.366, 0.5463, 0.9204], ["O", 0.9997, 0.2513, 0.7475], ["O", 0.3638, 0.3257, 0.8255], ["Ge", 0.439, 0.2086, 0.6824], ["Ge", 0.8905, 0.7603, 0.807], ["O", 0.7492, 0.7122, 0.691], ["O", 0.634, 0.4655, 0.6572], ["Ge", 0.0142, 0.8295, 0.6237], ["Ge", 0.1888, 0.9186, 0.78], ["Ge", 0.6339, 0.7197, 0.8374], ["O", 0.1891, 0.9902, 0.9207], ["O", 0.2906, 0.0657, 0.8005], ["Ge", 0.8822, 0.3865, 0.8999], ["O", 0.2404, 0.9862, 0.7471], ["O", 0.2881, 0.6224, 0.6956], ["Ge", 0.1558, 0.603, 0.7905], ["O", 0.9911, 0.3522, 0.9201], ["O", 0.0472, 0.0022, 0.6131], ["Mg", 0.6035, 0.9456, 0.9399], ["O", 0.0431, 0.5036, 0.7656], ["O", 0.2735, 0.0743, 0.6918], ["O", 0.585, 0.3022, 0.8543], ["O", 0.9704, 0.4855, 0.9653], ["Ge", 0.011, 0.3321, 0.6249], ["O", 0.6674, 0.0213, 0.6616], ["O", 0.0128, 0.8219, 0.6594], ["O", 0.3759, 0.2861, 0.6578], ["Ge", 0.8357, 0.0916, 0.6503], ["Ge", 0.1719, 0.1177, 0.9404], ["Mg", 0.203, 0.1795, 0.6318], ["Ge", 0.516, 0.0085, 0.6461], ["Ge", 0.907, 0.8542, 0.6811], ["O", 0.2007, 0.0518, 0.8651], ["Ge", 0.5691, 0.1962, 0.882], ["O", 0.2047, 0.2419, 0.9138], ["O", 0.4596, 0.2154, 0.9076], ["O", 0.1485, 0.6276, 0.9225], ["Ge", 0.6572, 0.4919, 0.7761], ["Mg", 0.5021, 0.3145, 0.9435], ["O", 0.5504, 0.257, 0.7103], ["Ge", 0.4985, 0.3976, 0.8497], ["O", 0.3772, 0.8631, 0.6617], ["O", 0.1122, 0.307, 0.7999], ["O", 0.9967, 0.051, 0.8312], ["O", 0.475, 0.6802, 0.8225], ["Ge", 0.5174, 0.3536, 0.6294], ["O", 0.9706, 0.266, 0.6587], ["O", 0.6624, 0.0456, 0.974], ["O", 0.0028, 0.9121, 0.7116], ["Ge", 0.5983, 0.5757, 0.6762], ["O", 0.5137, 0.4887, 0.9593], ["O", 0.8144, 0.4824, 0.9165], ["Mg", 0.0352, 0.4393, 0.7278]]}, "definitions": "The barrier for holes is the channel's valence edge less the insulator's, and that for electrons is the insulator's conduction edge less the channel's. By our own rule, the glass's valence edge passes over one filled level for every 20 anions, which in oxides usually puts it 0.2 to 0.7 eV under the highest, and with nitrogen can put it further. Its conduction edge passes over up to as many empty levels that are spread over fewer than ten atoms.", "run_times": ["r²SCAN and HSE06 on the channel's crystal (4 atoms): 11 s on 16 vCPUs (Intel Xeon).", "melt, quench and vibrations of the glass with PET-MAD, 6 runs (116 atoms): 2,576 to 3,053 s each on 4 vCPUs (AMD EPYC).", "r²SCAN relaxation of the glass in the DFT code, 6 runs (116 atoms): 198 to 528 s each on 16 vCPUs (AMD EPYC, Intel Xeon).", "levels of the glass in the DFT code, once with HSE06 and twice with dielectric-dependent PBE0, 6 runs (116 atoms): 455 to 645 s each on 16 vCPUs (AMD EPYC).", "melt and quench of the insulator on the channel with PET-MAD, 10 runs (296 atoms): 809 to 2,228 s each on 16 vCPUs (AMD EPYC, Intel Xeon).", "r²SCAN relaxation of the stack in the DFT code, 10 runs (386 atoms): 384 to 1,216 s each on 16 vCPUs (Intel Xeon)."]}